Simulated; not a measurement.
{"formula": "Ti3NiRu2", "space_group": "P4/mmm", "property": "magnetic ground state among collinear orders", "method": {"name": "r²SCAN", "program": "dft", "known_error": "On metals of V to Ni other than oxides and halides in our tests, it told rightly whether a magnet has a net moment or is an antiferromagnet in 82 of 96, made strong magnets' net moments 14% too large on average, and gave moments to 13 of 22 that have no magnetic order. Its competing phases and elements may have used any of our builds. Put on one zero, their energies agreed within 0.13 meV per atom in nine of ten, but about one magnetic run in fifty ended in another state."}, "notes": ["The moments are spins alone, and a site's is that within a sphere whose radius is about 0.4 of its atom's shortest bond.", "Plain r²SCAN's moments in the antiferromagnetic metals that we tested were about right where the measured ones are large, but 1 to 2 μB too high where those are about 2 μB or less. Plain r²SCAN also gives moments, small or large, to many metals that have no magnetic order."], "caution": "Some of these results are doubtful; see the notes after them.", "structure": {"cell": {"a": 3.067, "c": 8.996}, "sites": [["Ti", "1a", 0, 0, 0], ["Ti", "2g", 0, 0, 0.3383], ["Ni", "1d", 0.5, 0.5, 0.5], ["Ru", "2h", 0.5, 0.5, 0.1711]], "relaxed_in": "r²SCAN", "starting_structure": "a calculated one from the Alexandria database"}, "values": {"magnetic_order": "antiferromagnetic", "kind_of_order_is_decided_in_this_method": true, "net_moment_μB_per_formula_unit": 0.0, "site_moments_μB": {"Ni": [0.69, -0.69]}, "list_of_orders": [{"order": "the ground state's order (spins opposed in all of the Ni–Ni pairs at 3.06 Å)", "energy_meV_per_magnetic_atom": -42}, {"order": "spins opposed in half of the Ni–Ni pairs at 3.06 Å (0.5 μB on Ni)", "energy_meV_per_magnetic_atom": -0.4}, {"order": "parallel spins (0.2 μB on Ti and 0.5 μB on Ni)", "energy_meV_per_magnetic_atom": 0}]}, "ground_state": {"method": "r²SCAN", "program": "dft", "energy_above_hull_meV_per_atom": 28}, "notes_on_the_results": {"notes": ["By their coarse meshes of k-points, the list's energies can be several meV off.", "Spins are opposed in all of the Ni–Ni pairs at 3.07 Å and in none at 4.34 Å. The spins form alternating (111) layers, 2.1 Å apart.", "This is the lowest state found from 14 collinear starts. The list's distances and energies, per Ni, are from rougher runs with fewer k-points, on the structure relaxed from parallel spins. With the two compared states relaxed and with the full k-points, this state lies 43 meV per Ni below parallel spins. The list leaves out further states, from +2.2 up."]}}